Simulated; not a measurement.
{"formula": "U2N3", "space_group": "P-3m1", "property": "phonon-limited electrical resistivity", "method": {"name": "An attempt at harmonic phonons and their coupling to each spin's electrons by linear response in PBEsol, without spin–orbit coupling, and then at the Boltzmann equation with the spins held as they came out, whose result our own script scales to the converged plasma energies", "program": "dft"}, "notes": ["Magnons and disorder of the spins are left out. They add to the resistivity and mix the two spins' currents, the more so the nearer the ordering temperature is, which isn't calculated here. PBEsol treats the f electrons of U as ordinary band electrons, which is wrong where they are nearly localised. Spin–orbit coupling, which mixes the spins, is left out too, and may matter with U.", "These numbers are for spins that are held in order, which can itself make directions differ. If the real crystal orders only below 300 K, or not at all, then at 300 K its current isn't polarised, and any disordered moments may scatter more than the phonons do.", "It's in PBEsol since we don't run r²SCAN's linear response on magnets.", "The remaining notes are on the crystal's structure and ground state.", "A real form can lie above another if it is made at high pressure or temperature. DFT can also misrank two forms, as r²SCAN puts rutile above anatase, and hcp Co above bcc.", "A partly filled 5f shell has several states in r²SCAN, and a calculation can end in one that is up to 0.1 eV per atom above the lowest, with another gap and another ranking of the magnetic orders. In our tests, r²SCAN's volumes for metals with moments on uranium ran from 4% too small to 7% too large. In our tests against measurement, r²SCAN bound U₂N₃ too strongly, by 0.12 to 0.15 eV per atom, though it had UN's formation energy right.", "DFT can miss strong correlation in the 5f bands of uranium, so the real states at the Fermi level may be quite different.", "r²SCAN can give a metal moments that are too large, or that the real one lacks, and can choose the wrong order."], "caution": "Some of these results are doubtful; see the notes after them.", "structure": {"cell": {"a": 3.713, "c": 5.747}, "sites": [["U", "2d", "1/3", "2/3", 0.2415], ["N", "1a", 0, 0, 0], ["N", "2d", "1/3", "2/3", 0.6478]], "relaxed_in": "r²SCAN", "starting_structure": "a calculated one from the Materials Project"}, "values": {"resistivity_300K_microohm_cm": null}, "ground_state": {"method": "r²SCAN", "program": "dft", "energy_above_hull_meV_per_atom": 27, "magnetic_order": "ferromagnetic"}, "notes_on_the_results": {"notes": ["No value is given. It is a semimetal or a poor metal, with a plasma energy of 1.25 eV and 0.44 states per eV per atom in PBEsol for both spins together, whose few or slow carriers depend too much on the functional and the mesh.", "The run's numbers follow all the same. They may be far off.", "The DFT code relaxed the crystal again in PBEsol, starting from the ground state's magnetic order, where its volume is 4.2% smaller. The moments within its atoms' spheres are 16% below the ground state's, and its net moment is 3.00 μB per formula unit, against the ground state's 3.00. Linear response gave its harmonic phonons and their coupling to each spin's electrons, on a mesh that stands for a supercell 14 Å wide.", "With the spins held as they came out, the Boltzmann equation gives a perfect crystal 102 μΩ cm from phonons at 300 K, as the inverse of its mean conductivity. It is 108 in the plane of a and b, and 91.5 along c. The mean free path, weighted by the current, is 4.38 nm.", "Carriers, in PBEsol: those of the majority spin have a plasma energy of 1.25 eV and 0.44 states per eV per atom, with λ = 0.14 and λ_tr = 0.15. Those of the minority have next to no states at the Fermi level. λ_tr counts each collision by how much it turns the current.", "By Ziman's formula, each spin's conductivity goes as its plasma energy squared over λ_tr. If only phonons scatter, and no collision flips a spin, the current's spin polarisation is then +100%.", "By Drude's formula, the resistivity is scaled from the plasma energies on the Fermi surface's mesh to the converged ones. On half as many points along each axis of that mesh, it differs by up to 5%. For a spin that carries much of the current, the density of states on the mesh for the Fermi surface is 3% below the converged one, so λ is probably about as much too low. The phonons' own mesh wasn't refined. At q = (0, 0, 0.5) and q = (0.5, 0, 0.5) in the reciprocal axes of the cell that is given, where a distortion would double the primitive cell, the phonons are merely interpolated, so an instability there could be missed.", "The remaining notes are on the crystal's structure and ground state.", "The crystal lies 27 meV per atom above another structure of this formula, a measured one (COD 4124681) in space group Ia-3.", "The ground state's moments on uranium are the spins alone, without the orbital moments that spin–orbit coupling brings. The real moments on uranium, and their order, may be quite different, and in many such metals they vanish."], "on_the_method": {"known_error": "It leaves out magnons and disorder of the spins, and in our tests it gave 0.24 to 0.79 times the measured resistivities of seven magnets that are ordered at 300 K, and Fe's current a polarisation of 21%, against 77% measured in a film (arXiv:2412.20531), but no crystal in those tests has f electrons among its bands. Those runs had passed the checks that this one failed."}}, "run_times": {"this_property": ["PBEsol single point, 2 runs (5 atoms, spin-polarised): 11 s (144 k-points) and 16 s (1,728 k-points) on 4 vCPUs (Intel Xeon).", "PBEsol relaxation (5 atoms, 700 k-points, spin-polarised, 8 steps): 78 s on 4 vCPUs (Intel Xeon).", "PBEsol DFPT electron–phonon coupling with its ground state and Boltzmann resistivity (5 atoms, 288 k-points, 36-point q-mesh, 7,776-point fine k- and q-mesh, spin-polarised): 9.2 min on 60 vCPUs (Intel Xeon).", "Together these used 9.3 vCPU-hours."]}}